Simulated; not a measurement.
{"formula": "Sr2PdZn3Ga4", "space_group": "P-4m2", "property": "orbital make-up of the electronic states", "method": {"name": "r²SCAN, with Löwdin's projections of the states", "program": "our DFT code", "known_error": "In our tests on 61 crystals, our DFT code and VASP agreed within 0.05 eV on a centre and 1 point on a share nine times in ten, but another choice of orbitals often changes a share by 10 to 60% of itself, and typically moves a centre by 0.1 eV, or by 0.3 for an early metal's d and 0.7 for a metal's p."}, "notes": ["Our DFT code projects the states on free atoms' orbitals, made orthogonal by Löwdin's method, and our own script averages over energy, so counts and shares are approximate.", "A shell's centre is the mean energy of the middle 80% of its filled states, over all its element's atoms, and its marks are the means around their 10% and 90% points. Its count includes its share of the bonds, so a formally empty shell has one too.", "In our tests against measurement (in arXiv:1505.05245 and arXiv:2007.11150), r²SCAN put the d states of Zn and Cd 1.6 to 3.2 eV too high.", "Energies are from the Fermi level, and states are counted down to −12 eV, or −17 for Zn 3d, Ga 4s and Ga 4p. A shell may have gaps between its marks, so its centre is a mean and needn't be a level. Weight in a distant band can pull a mark far out, and the centre too.", "Densities of states are of both spins, and are converged to about 5%, except beside narrow peaks and in dips. Those at the Fermi level are averaged over about 0.1 eV, so beside a steep edge they take in its tail.", "The rest of the states lies in shells that aren't named, such as most elements' outer s, or in no orbital, as between the atoms. Most metals' empty p shells aren't projected on, so their neighbours' counts and shares take in part of that weight.", "The empty d shell of Sr is projected on for the shares, and not for the counts.", "The d shell of Sr is wide enough to take in part of the neighbours' states, so its weight at the Fermi level can be too high."], "values": {"filled_shells": {"Pd 4d": {"electrons_per_atom": 9.4, "centre_eV": -3.21, "lower_mark_eV": -4.4, "upper_mark_eV": -1.8}, "Zn 3d": {"electrons_per_atom": 9.9, "centre_eV": -7.51, "lower_mark_eV": -7.8, "upper_mark_eV": -7.2}, "Ga 4s": {"electrons_per_atom": 1.5, "centre_eV": -6.22, "lower_mark_eV": -8.8, "upper_mark_eV": -1.9}, "Ga 4p": {"electrons_per_atom": 2.8, "centre_eV": -2.48, "lower_mark_eV": -6.5, "upper_mark_eV": -0.4}}, "states_at_the_fermi_level_per_eV_per_atom": 0.43, "mean_states_per_eV_per_atom_in_ranges_from_the_fermi_level": {"−1.5 to 0 eV": 0.44, "−0.3 to 0 eV": 0.44, "0 to 0.3 eV": 0.41, "0 to 1.5 eV": 0.34}, "shares_at_the_fermi_level_percent": {"Ga 4p": 50, "Sr 4d": 25, "Pd 4d": 7, "Ga 4s": 5, "Zn 3d": 1, "the rest": 11}, "states_at_the_fermi_level_per_eV_per_atom_of_its_element": {"Sr 4d": 0.54, "Pd 4d": 0.3, "Zn 3d": 0.014, "Ga 4s": 0.059, "Ga 4p": 0.55}}, "structure": {"cell": {"a": 4.367, "c": 10.578}, "sites": [["Sr", "2g", 0, 0.5, 0.247], ["Pd", "1a", 0, 0, 0], ["Zn", "1b", 0.5, 0.5, 0], ["Zn", "2g", 0, 0.5, 0.6345], ["Ga", "1c", 0.5, 0.5, 0.5], ["Ga", "1d", 0, 0, 0.5], ["Ga", "2g", 0, 0.5, 0.8778]], "relaxed_in": "r²SCAN", "starting_structure": "a calculated one from the Alexandria database"}, "ground_state": {"method": "r²SCAN", "program": "our DFT code", "energy_above_hull_meV_per_atom": 41, "magnetic_order": "none"}, "notes_on_the_results": {"notes": ["Within 1.5 eV of the Fermi level the density of states, per eV and atom and averaged over about 0.1 eV, is highest (0.53) at the lower end of that range. Within 1.5 eV of the Fermi level it is lowest (0.27) at +1.05 eV."]}, "run_times": {"this_property": ["Our DFT code, r²SCAN single point with density of states, 2 runs (10 atoms, 256 k-points, 1,575-point k-mesh for the density of states): 58 to 60 s each on 16 vCPUs (Intel Xeon).", "Of these, the runs added for the analysis of the shells (methods run: r²SCAN) used 16 vCPU-minutes.", "Of these, the runs added for the analysis of the Fermi level (methods run: r²SCAN) used 15 vCPU-minutes.", "A calculation may also rest on runs that weren't added for it."]}}